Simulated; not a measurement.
{"formula": "Mg2GeSe4", "space_group": "Pnma", "property": "large polarons", "method": {"name": "r²SCAN, by Fröhlich's model and Feynman's solution of it, from the band masses, the Born charges and the vibrations at Γ", "program": "dft", "known_error": "In our tests on six simple semiconductors and halides, the electrons' coupling lay within 20% of the value that follows from measurements in five (listed by Devreese, arXiv:cond-mat/0004497) and was half of it in CuCl (whose measured phonon we took from memory), and holes, edges of d or f bands and compounds of Pb, Bi or Po weren't tested."}, "notes": ["Spin–orbit coupling is left out. Where an edge is made of the levels of Se, other than s levels, it can change that carrier's mass severalfold, and the other values change with the mass.", "Masses are in electron masses, at the polar phonons' energy from each band edge, and α is the Fröhlich coupling. The model leaves out short-range forces, which can trap a carrier whatever its α.", "Here k is in the reciprocal vectors of the cell that is given.", "The remaining notes are on the crystal's structure and ground state.", "The gap in r²SCAN is typically 20 to 30% too narrow, by our tests."], "caution": "The crystal's structure or ground state is in some doubt; see the notes after the results.", "structure": {"cell": {"a": 13.503, "b": 7.856, "c": 6.341}, "sites": [["Mg", "4a", 0, 0, 0], ["Mg", "4c", 0.2312, 0.25, 0.4968], ["Ge", "4c", 0.4116, 0.25, 0.9108], ["Se", "4c", 0.0709, 0.25, 0.748], ["Se", "4c", 0.4073, 0.25, 0.2787], ["Se", "8d", 0.168, 0.5157, 0.2458]], "relaxed_in": "r²SCAN", "starting_structure": "a calculated one from the Materials Project"}, "values": {"electron_frohlich_coupling": 0.995, "electron_polaron_binding_meV": 35, "electron_polaron_mass_m_e": 0.55, "hole_frohlich_coupling": 1.41, "hole_polaron_binding_meV": 50, "hole_polaron_mass_m_e": 1.2, "mean_longitudinal_polar_phonon_meV": 35}, "ground_state": {"method": "r²SCAN", "program": "dft", "energy_above_hull_meV_per_atom": 0, "magnetic_order": "none"}, "notes_on_the_results": {"notes": ["ε∞ is 5.98 and ε₀ is 10.6, and 1/ε∞ − 1/ε₀, as a mean over directions, is 0.0728. The longitudinal polar modes that screen most lie between 26 and 40 meV.", "Electrons, at a point near k = (0, 0, 0.33): the conductivity mass is 0.46, and α uses ⟨√m⟩² = 0.47. Summed over the polar modes, α is 0.99, and with a mean phonon of 35 meV the length √(ħ/2mω) is 15.3 Å. The polaron is bound by 35.1 meV, and its mass is 0.55.", "Holes, at Γ: the conductivity mass is 0.89, and α uses ⟨√m⟩² = 0.96, over 2 bands. Summed over the polar modes, α is 1.41, and with a mean phonon of 35 meV the length √(ħ/2mω) is 10.6 Å. The polaron is bound by 50.1 meV, and its mass is 1.2. With the band's anisotropy, the coupling is taken to add to the polaron's mass as α = 1.74 would in a round band. By direction and band, the masses run from about 0.32 to 3.0 or more, so one mass stands for them only roughly.", "The remaining notes are on the crystal's structure and ground state.", "Learned potentials relaxed some other structures of this formula and put them higher, and DFT didn't calculate them, so one may still be lower."]}, "run_times": {"this_property": ["r²SCAN DFPT Γ-point phonons, permittivity and Born charges with their ground state (28 atoms, 24 k-points, further k-points of its own for the field's response): 5.5 min on 16 vCPUs (AMD EPYC).", "r²SCAN single point with band energies, 2 runs (28 atoms, 18 k-points): 28 s (bands at 56 k-points) and 47 s (bands at 105 k-points) on 16 vCPUs (AMD EPYC).", "Together these used 1.8 vCPU-hours."]}}